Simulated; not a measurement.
{"formula": "Hf2NbPd", "space_group": "P4/mmm", "property": "orbital make-up of the electronic states", "method": {"name": "r²SCAN, with Löwdin's projections of the states", "program": "our DFT code", "known_error": "In our tests on 61 crystals, our DFT code and VASP agreed within 0.05 eV on a centre and 1 point on a share nine times in ten, but another choice of orbitals often changes a share by 10 to 60% of itself, and typically moves a centre by 0.1 eV, or by 0.3 for an early metal's d and 0.7 for a metal's p."}, "notes": ["Our DFT code projects the states on free atoms' orbitals, made orthogonal by Löwdin's method, and our own script averages over energy, so counts and shares are approximate.", "A shell's centre is the mean energy of the middle 80% of its filled states, over all its element's atoms, and its marks are the means around their 10% and 90% points. Its count includes its share of the bonds, so a formally empty shell has one too.", "Energies are from the Fermi level, and states are counted down to −12 eV, or −17 for Hf 5d and Nb 4d. A shell may have gaps between its marks, so its centre is a mean and needn't be a level. Weight in a distant band can pull a mark far out, and the centre too.", "Densities of states are of both spins, and are converged to about 5%, except beside narrow peaks and in dips. Those at the Fermi level are averaged over about 0.1 eV, so beside a steep edge they take in its tail.", "The rest of the states lies in shells that aren't named, such as most elements' outer s, or in no orbital, as between the atoms. Most metals' empty p shells aren't projected on, so their neighbours' counts and shares take in part of that weight.", "These states are calculated without spin–orbit coupling, which would split Hf 5d."], "values": {"filled_shells": {"Hf 5d": {"electrons_per_atom": 2.9, "centre_eV": -1.96, "lower_mark_eV": -4.5, "upper_mark_eV": -0.3}, "Nb 4d": {"electrons_per_atom": 4.4, "centre_eV": -1.5, "lower_mark_eV": -3.3, "upper_mark_eV": -0.3}, "Pd 4d": {"electrons_per_atom": 9.2, "centre_eV": -3.96, "lower_mark_eV": -4.8, "upper_mark_eV": -2.4}}, "states_at_the_fermi_level_per_eV_per_atom": 0.81, "mean_states_per_eV_per_atom_in_ranges_from_the_fermi_level": {"−1.5 to 0 eV": 1.0, "−0.3 to 0 eV": 0.85, "0 to 0.3 eV": 0.79, "0 to 1.5 eV": 0.84}, "shares_at_the_fermi_level_percent": {"Hf 5d": 44, "Nb 4d": 36, "Pd 4d": 5, "the rest": 14}, "states_at_the_fermi_level_per_eV_per_atom_of_its_element": {"Hf 5d": 0.71, "Nb 4d": 1.17, "Pd 4d": 0.17}}, "structure": {"cell": {"a": 3.335, "c": 6.776}, "sites": [["Hf", "2g", 0, 0, 0.2528], ["Nb", "1c", 0.5, 0.5, 0], ["Pd", "1d", 0.5, 0.5, 0.5]], "relaxed_in": "r²SCAN", "starting_structure": "a calculated one from the Alexandria database"}, "ground_state": {"method": "r²SCAN", "program": "our DFT code", "energy_above_hull_meV_per_atom": 44, "magnetic_order": "none"}, "notes_on_the_results": {"notes": ["Within 1.5 eV of the Fermi level the density of states, per eV and atom and averaged over about 0.1 eV, is highest (1.24) at −0.45 eV. It stays above half of that from −2.08 to +1.43 eV, which reaches beyond those 1.5 eV. Within 1.5 eV of the Fermi level it is lowest (0.35) at the upper end of that range."]}, "run_times": {"this_property": ["Our DFT code, r²SCAN single point with density of states (4 atoms, 726 k-points, 4,000-point k-mesh for the density of states): 26 s on 4 vCPUs (AMD EPYC)."]}}